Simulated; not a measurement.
{"formula": "RbTl2InBr4", "space_group": "P2/m", "property": "effective masses", "method": {"name": "r²SCAN+rVV10 without spin–orbit coupling or phonons, as the bare bands' conductivity masses, averaged over each edge's carriers at 300 K", "program": "The DFT code and BoltzTraP2 26.3.1", "known_error": "Without spin–orbit coupling, masses in compounds of Tl, Pb, Bi, Po or At can be far off, and in our tests on two lead chalcogenides were about four times the measured ones or more."}, "notes": ["A carrier's mass is the harmonic mean over directions.", "The distance to the next band is the least at one k-point, among the states within 0.1 eV of the edge.", "Spin–orbit coupling on its heavy atoms can change the masses markedly.", "Coordinates of k are in the reciprocal axes of the conventional cell.", "The remaining notes are on the crystal's structure and ground state.", "Without spin–orbit coupling, the gap in r²SCAN+rVV10 of a halide of Tl or Pb is typically about 10% too narrow.", "With spin–orbit coupling a gap in r²SCAN+rVV10 is usually too narrow, so it needn't be nearer the real one than the gap without."], "structure": {"cell": {"a": 8.142, "b": 4.704, "c": 8.143, "beta": 109.45}, "sites": [["Rb", "1a", 0, 0, 0], ["Tl", "1f", 0, 0.5, 0.5], ["Tl", "1g", 0.5, 0, 0.5], ["In", "1e", 0.5, 0.5, 0], ["Br", "2m", 0.2532, 0, 0.7496], ["Br", "2n", 0.2549, 0.5, 0.2533]], "relaxed_in": "r²SCAN+rVV10", "starting_structure": "a calculated one from the Alexandria database"}, "values": {"electron_mass_mₑ": 0.37, "electron_masses_by_direction_mₑ": {"along [101]": 0.28, "along b": 0.28, "along [10−1]": 1.0}, "electron_density_of_states_mass_mₑ": 0.66, "effective_density_of_conduction_states_at_300_K_per_cm3": 1.3e+19, "conduction_bottom_at": "Γ", "distance_to_the_next_conduction_band_eV": 0.28, "hole_mass_mₑ": 0.4, "hole_masses_by_direction_mₑ": {"at 13° from [10−1]": 0.39, "across that direction": 0.4}, "hole_density_of_states_mass_mₑ": 0.49, "effective_density_of_valence_states_at_300_K_per_cm3": 8.6e+18, "valence_top_at": "zone-boundary point k = (0.5, 0.5, −0.5)", "distance_to_the_next_valence_band_eV": 1.33}, "ground_state": {"method": "r²SCAN+rVV10", "program": "dft", "energy_above_hull_meV_per_atom": 45, "magnetic_order": "none"}, "notes_on_the_results": {"notes": ["The conduction band comes within 0.02 eV of its bottom at the zone-boundary point k = (0.5, 0.5, −0.5) too."]}, "run_times": {"this_property": ["r²SCAN+rVV10 single point with band energies, 6 runs (8 atoms, 32 k-points): from 5 s (bands at 63 k-points) to 44 s (bands at 320 k-points) on 16 vCPUs (Intel Xeon), summing to 88 s.", "BoltzTraP2, band interpolation and Boltzmann transport (8 atoms, 3 bands, 599 irreducible k-points): 28 s on 4 vCPUs (AMD EPYC).", "Together these used 25 vCPU-minutes."]}}